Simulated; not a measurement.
{"formula": "RbBiH2F8", "space_group": "P-1", "property": "spin–orbit splittings at the band edges", "method": {"name": "r²SCAN with spin–orbit coupling", "program": "dft", "known_error": "In our tests on 11 semiconductors with no atom heavier than tellurium, r²SCAN's split-off energies were typically 5% under the measured ones (in Carrier and Wei, arXiv:cond-mat/0403409), while its gaps are usually too narrow, and its spin splittings have had only one test against measurement (Sakano et al., arXiv:1205.3005)."}, "notes": ["The bands, and so the gap, were made self-consistent with spin–orbit coupling, with no atom moved.", "The crystal has an inversion, which with time reversal keeps every level twofold, so no band's spins are split.", "Coordinates of k are in the reciprocal axes of the conventional cell.", "The remaining notes are on the crystal's structure and ground state.", "The gap of a halide in r²SCAN+rVV10 is typically 25 to 35% too narrow, by our tests."], "caution": "The crystal's structure or ground state is in some doubt; see the notes after the results.", "structure": {"cell": {"a": 4.879, "b": 4.835, "c": 8.007, "alpha": 87.31, "beta": 98.29, "gamma": 110.29}, "sites": [["Rb", "1a", 0, 0, 0], ["Bi", "1b", 0, 0, 0.5], ["H", "2i", 0.3407, 0.5732, 0.7904], ["F", "2i", 0.2137, 0.2523, 0.3214], ["F", "2i", 0.2526, 0.7532, 0.5108], ["F", "2i", 0.2697, 0.2473, 0.6972], ["F", "2i", 0.3469, 0.6808, 0.8878]], "relaxed_in": "r²SCAN+rVV10", "starting_structure": "a calculated one from the Alexandria database"}, "values": {"r²SCAN_gap_without_the_coupling_eV": 3.66, "r²SCAN_gap_with_the_coupling_eV": 3.69, "valence_top_at": "zone-boundary point k = (−0.5, 0.5, 0.5)", "conduction_bottom_at": "Γ", "valence_spin_splitting_meV": 0, "valence_spin_splitting_coefficient_α_eV_Å": 0, "conduction_spin_splitting_meV": 0, "conduction_spin_splitting_coefficient_α_eV_Å": 0}, "ground_state": {"method": "r²SCAN+rVV10", "program": "dft", "energy_above_hull_meV_per_atom": 43, "magnetic_order": "none"}, "notes_on_the_results": {"notes": ["Without the coupling, neither edge is a threefold level that lies clear of the other bands, so no split-off energy is given.", "The remaining notes are on the crystal's structure and ground state.", "The crystal's strongest bonds, judged by their lengths, formed layers before its relaxation, and now form a three-dimensional network."]}, "run_times": {"this_property": ["r²SCAN single point (12 atoms, 60 k-points): 11 s on 4 vCPUs (Intel Xeon).", "r²SCAN single point (12 atoms, 224 k-points): 15 s on 16 vCPUs (Intel Xeon).", "r²SCAN single point with band energies (12 atoms, 60 k-points, bands at 217 k-points): 13 s on 16 vCPUs (Intel Xeon).", "r²SCAN single point with band energies, 2 runs (12 atoms, 60 k-points): 9 s (bands at 15 k-points) and 14 s (bands at 52 k-points) on 4 vCPUs (Intel Xeon).", "r²SCAN+SOC single point with band energies (12 atoms, 60 k-points, with a search for the band edges over many further k-points): 21 s on 16 vCPUs (Intel Xeon).", "Together these used 15 vCPU-minutes."]}}